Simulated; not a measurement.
{"formula": "ZnMn2S4", "space_group": "Fd-3m", "property": "phonon spectrum", "method": {"name": "harmonic phonons by finite displacements in r²SCAN", "program": "The DFT code for the forces and phonopy 4.13 for the interpolation, with our own scripts for the force constants and sums", "known_error": "In our tests on crystals that r²SCAN makes magnetic metals, the highest optical frequency at Γ, without any longitudinal shift, was typically 4% from the measured one and at worst 19% (12 crystals), but it gave a stable ferromagnet (hcp Co) a large imaginary mode in two programs."}, "notes": ["The force constants are from frozen waves at 3 distinct wavevectors, on a superlattice that is at least 14 Å across.", "The electrons are smeared by 0.15 eV, which weakens any anomaly that comes from the Fermi surface.", "The sums over the modes are given whether or not the crystal survives to each temperature, and leave out anharmonicity, thermal expansion, the electrons' part and the spins' part.", "The k-points can move a metal's low modes far: in our tests a denser mesh raised one by half in one metal, and made a large imaginary one real in another.", "An instability that the Fermi surface causes between the calculated wavevectors could be missed, as could a weak one to a uniform strain.", "The Debye temperature is that of a Debye spectrum with the same mean frequency, and can lie far from the usual one, which rests on the sound waves.", "The dispersion's lines are in the reciprocal axes of the conventional cell, and run from Γ up to the wave that doubles the primitive cell. A point with * is interpolated, which is least sure for the lowest branches, and can make a real mode imaginary.", "The remaining notes are on the crystal's structure and ground state.", "Without a U, r²SCAN can turn an insulating sulfide or selenide with moments into a metal, as r²SCAN did GaV₄S₈ in our tests, though most such metals had no gap in HSE06 either.", "r²SCAN can give a metal moments that are too large, or that the real one lacks, and can choose the wrong order."], "caution": "The crystal's structure or ground state is in some doubt; see the notes after the results.", "values": {"has_imaginary_modes": false, "highest_frequency_cm-1": 372, "optical_frequencies_at_gamma_cm-1": [97, 97, 97, 100, 100, 100, 105, 105, 105, 128, 128, 128, 138, 138, 184, 184, 202, 202, 202, 220, 220, 220, 236, 252, 252, 252, 273, 273, 273, 281, 281, 291, 291, 291, 333, 333, 333, 362, 372], "frequencies_at_zone_boundary_cm-1": {"L": [59, 59, 65, 65, 97, 102, 102, 107, 127, 131, 131, 154, 160, 163, 163, 164, 174, 174, 185, 185, 198, 198, 211, 213, 213, 226, 226, 238, 242, 247, 268, 268, 272, 272, 298, 301, 301, 322, 322, 340, 357, 360], "X": [81, 81, 89, 89, 109, 109, 114, 114, 127, 127, 140, 140, 141, 141, 148, 148, 166, 166, 179, 179, 202, 202, 209, 209, 213, 213, 227, 227, 254, 254, 263, 263, 268, 268, 309, 309, 318, 318, 333, 333, 347, 347]}, "dispersion_cm-1": {"(ζ, 0, 0)": {"ζ = 0": [0, 0, 0, 97, 97, 97, 100, 100, 100, 105, 105, 105, 128, 128, 128, 138, 138, 185, 185, 202, 202, 202, 220, 220, 220, 236, 252, 252, 252, 273, 273, 273, 281, 281, 291, 291, 291, 333, 333, 333, 362, 372], "ζ = 1/2*": [53, 53, 76, 92, 92, 100, 100, 102, 106, 114, 121, 121, 131, 151, 153, 162, 162, 177, 192, 192, 193, 204, 212, 214, 214, 233, 234, 234, 254, 259, 269, 269, 270, 276, 298, 298, 302, 329, 329, 334, 357, 364], "ζ = 1": [81, 81, 89, 89, 109, 109, 114, 114, 127, 127, 140, 140, 141, 141, 148, 148, 166, 166, 179, 179, 202, 202, 209, 209, 213, 213, 227, 227, 254, 254, 263, 263, 268, 268, 309, 309, 318, 318, 333, 333, 347, 347]}, "(ζ, ζ, 0)": {"ζ = 0": [0, 0, 0, 97, 97, 97, 100, 100, 100, 105, 105, 105, 128, 128, 128, 138, 138, 185, 185, 202, 202, 202, 220, 220, 220, 236, 252, 252, 252, 273, 273, 273, 281, 281, 291, 291, 291, 333, 333, 333, 362, 372], "ζ = 1/2*": [44, 75, 82, 90, 94, 101, 106, 108, 112, 117, 121, 144, 153, 162, 167, 168, 173, 179, 186, 186, 189, 197, 207, 211, 213, 222, 235, 238, 246, 253, 253, 270, 271, 274, 298, 305, 305, 319, 330, 339, 356, 358], "ζ = 1": [81, 81, 89, 89, 109, 109, 114, 114, 127, 127, 140, 140, 141, 141, 148, 148, 166, 166, 179, 179, 202, 202, 209, 209, 213, 213, 227, 227, 254, 254, 263, 263, 268, 268, 309, 309, 318, 318, 333, 333, 347, 347]}, "(ζ, ζ, ζ)": {"ζ = 0": [0, 0, 0, 97, 97, 97, 100, 100, 100, 105, 105, 105, 128, 128, 128, 138, 138, 185, 185, 202, 202, 202, 220, 220, 220, 236, 252, 252, 252, 273, 273, 273, 281, 281, 291, 291, 291, 333, 333, 333, 362, 372], "ζ = 1/4*": [34, 34, 82, 83, 83, 97, 97, 99, 102, 119, 122, 122, 147, 148, 148, 155, 155, 186, 186, 197, 199, 199, 214, 214, 216, 233, 242, 242, 248, 259, 271, 271, 275, 275, 294, 297, 297, 328, 328, 337, 360, 366], "ζ = 1/2": [59, 59, 65, 65, 97, 102, 102, 107, 127, 131, 131, 154, 160, 163, 163, 164, 174, 174, 185, 185, 198, 198, 211, 213, 213, 226, 226, 238, 242, 247, 268, 268, 272, 272, 298, 301, 301, 322, 322, 340, 357, 360]}}, "density_of_states": {"bin_width_cm-1": 20, "percent_of_modes": [0, 0, 1, 3, 7, 10, 5, 7, 8, 9, 9, 6, 6, 8, 2, 6, 6, 4, 1]}, "mean_frequency_cm-1": 201, "mean_frequency_by_element_cm-1": {"Zn": 141, "Mn": 184, "S": 225}, "debye_temperature_of_the_mean_frequency_K": 386, "widest_gap_cm-1": 10, "branch_groups": [{"branches": 34, "range_cm-1": [0, 281], "kinetic_energy_percent": {"S": 51, "Mn": 32, "Zn": 17}}, {"branches": 8, "range_cm-1": [291, 372], "kinetic_energy_percent": {"S": 82, "Mn": 14}}], "zero_point_energy_meV_per_atom": 37.4, "vibrational_free_energy_meV_per_atom": {"50 K": 37, "100 K": 34, "200 K": 19, "298 K": -7, "600 K": -127, "1000 K": -346}, "vibrational_entropy_J_per_K_mol_atoms": {"50 K": 2.3, "100 K": 8.6, "200 K": 20.7, "298 K": 29.4, "600 K": 46.0, "1000 K": 58.6}, "isochoric_heat_capacity_J_per_K_mol_atoms": {"50 K": 5.2, "100 K": 13.4, "200 K": 20.7, "298 K": 22.8, "600 K": 24.4, "1000 K": 24.7}, "isochoric_specific_heat_at_298_K_J_per_g_K": 0.527, "mean_on_site_force_constant_N_per_m": {"Zn": 93, "Mn": 129, "S": 108}, "rms_displacement_along_one_axis_at_298_K_Å": {"Zn": 0.104, "Mn": 0.094, "S": 0.1}, "rms_displacement_along_one_axis_at_0_K_Å": {"Zn": 0.047, "Mn": 0.046, "S": 0.054}}, "structure": {"origin_choice": 2, "cell": {"a": 10.114}, "sites": [["Zn", "8a", 0.125, 0.125, 0.125], ["Mn", "16d", 0.5, 0.5, 0.5], ["S", "32e", 0.2579, 0.2579, 0.2579]], "relaxed_in": "r²SCAN", "starting_structure": "a calculated one from the Materials Project"}, "ground_state": {"method": "r²SCAN", "program": "dft", "energy_above_hull_meV_per_atom": 39, "magnetic_order": "ferromagnetic"}, "notes_on_the_results": {"notes": ["The zone's boundary is listed only where a wave doubles the cell. The softest mode there has 42% of its kinetic energy on Mn, 41% on S and 17% on Zn, and moves the atoms mostly across the wavevector. Mn moves furthest.", "The forces are those of its calculated ferromagnetic order at 0 K.", "The remaining notes are on the crystal's structure and ground state.", "The Mn ions lie on a symmetry axis and, by a rough count from the net moment, may have their d level partly filled, and no run started from a Jahn–Teller distortion that alternates from ion to ion. So r²SCAN could have missed a gap that needs such a distortion, or an order of the orbitals or charges."]}, "run_times": {"this_property": ["r²SCAN single point, 15 runs (spin-polarised): from 12 s (14 atoms, 8×8×8 k-mesh) to 3.1 min (28 atoms, 256 k-points) on 16 vCPUs (AMD EPYC), summing to 33 min.", "phonopy, phonon spectrum and thermal properties from given force constants (14 atoms): 2 s on 4 vCPUs (AMD EPYC).", "phonopy, phonon density of states from given force constants (14 atoms): 2 s on 4 vCPUs (AMD EPYC).", "phonopy, phonon dispersion from given force constants (14 atoms): 2 s on 4 vCPUs (AMD EPYC).", "Together these used 8.7 vCPU-hours."]}}